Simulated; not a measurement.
{"property": "core-level binding energies and their shifts (XPS)", "molecule": "phenol", "molecule_name": "phenol", "structure_from": "One conformer of a single free molecule, which r²SCAN+rVV10 in our DFT code relaxed from the learned potential OrbMol's. Some such vapours are largely dimers, and some of these compounds may never have been made.", "series": ["Core levels of water and the alcohols, ROH, as free molecules, changing the group R", "Core levels of substituted benzenes, as free molecules, changing the substituent"], "definition": "A binding energy is the energy that takes one electron out of that atom's core shell, with the other electrons relaxed and the nuclei held, as in the main line of an X-ray photoelectron spectrum (XPS). It counts from the vacuum level. A shift is this line less the other, so that a positive one is a higher binding energy. Its initial-state part is the change in the depth of the shell's Kohn–Sham level without a hole, and its final-state part is the rest, which is negative where the hole is better screened. Satellites, multiplets and vibrations are left out.", "method": "Plane-wave PAW DFT in VASP 6.6.1, in r²SCAN, HSE06, RPBE and PBEsol, all on that one structure, with a cutoff of 450 eV, real-space projectors, Gaussian smearing of 0.05 eV and a cube 16 Å wide, with the Coulomb kernel cut off. The PAW files are O, C and H. Each energy is the difference of two self-consistent total energies, with and without the hole (ΔSCF). The hole is spherical and has no spin, and the rest of the core is frozen. The runs have no spin. The electron leaves the molecule. With a hole the bands' fillings are held, with few or no empty bands, so VASP's warnings of too few bands and of their order are expected. The energy is minimised until a step gains under 3 meV, or for at most 40 steps (twice, if those still gain over 30), in PBEsol from the ground state's orbitals, and then in each other functional from the last one's. That aims at the state which grows out of the ground state, though where the hole pulls an empty level down, electrons can drift into it. Charges are Bader's, from critic2, and count the hole's own. They're only a rough guide to a shift, since a hole makes its atom's basin swell, and the border between two atoms of one element moves easily.", "scale": "The calculation gives only differences, so each functional is made to match one measured line of each element, which no shift depends on: O 1s at 539.9 eV in H2O gas (as given by Ozaki et al., 2016); C 1s at 290.84 eV in CH4 gas (as given by Wang and Chong, 2025).", "known_errors": "Our lab check was on free molecules. r²SCAN missed 90 measured shifts between two gases or two atoms of one by 0.14 eV on average, or 7% of their mean size (HSE06 by 0.16 eV, RPBE by 0.21 eV and PBEsol by 0.17 eV), and by 0.8 at most, and had the right sign in 86 of the 86 of 0.2 eV or more. That met our own marks. On the molecules by which we chose the PAW files, r²SCAN's shifts differed on average from those of all-electron PySCF, whose whole core relaxes, by 0.03 eV for O (2%; 8 molecules; 0.05 eV in the final-state part alone) and 0.05 eV for C (1%; 10 molecules; 0.03 eV in the final-state part alone). A line also depends on its structure: bonds 0.02 Å shorter moved one molecule's Hf 4f by 0.22 eV.", "second_code": "PySCF repeated the shifts on the same structures, also with a spherical hole that has no spin, but always in the line's own shell, and with the whole core relaxed. Its r²SCAN has all electrons, scalar relativity (X2C), and Dyall's triple-zeta basis, with its core functions on the hole's atom. That missed 84 of our check's measured shifts by 0.14 eV on average, or 7%, where VASP's r²SCAN missed them by 0.13.", "lines": [{"line": "O 1s", "atom": "O1", "which_is": "O bonded to H and C", "atoms_like_it_with_itself": 1, "bond_lengths_ang": {"H": [0.96], "C": [1.36]}, "binding_energy_eV": {"r²SCAN": 539.34, "HSE06": 539.32, "RPBE": 539.25, "PBEsol": 539.38}, "shifts": [{"from": "free H2O's O bonded to 2 H", "eV": {"r²SCAN": -0.56, "HSE06": -0.58, "RPBE": -0.65, "PBEsol": -0.52}, "initial-state_part_in_r²SCAN_eV": 0.86, "final-state_part_in_r²SCAN_eV": -1.42}], "that_shift_in_PySCF": {"eV": {"r²SCAN": -0.54}}, "in_r²SCAN": {"bader_charge_without_and_with_the_hole_e": [-1.17, null]}}, {"line": "C 1s", "atom": "C2", "which_is": "C bonded to O and 2 C", "atoms_like_it_with_itself": 1, "bond_lengths_ang": {"O": [1.36], "C": [1.39, 1.39]}, "binding_energy_eV": {"r²SCAN": 292.06, "HSE06": 292.13, "RPBE": 291.9, "PBEsol": 292.12}, "shifts": [{"from": "free CH4's C bonded to 4 H", "eV": {"r²SCAN": 1.22, "HSE06": 1.29, "RPBE": 1.06, "PBEsol": 1.28}, "initial-state_part_in_r²SCAN_eV": 2.44, "final-state_part_in_r²SCAN_eV": -1.22}], "that_shift_in_PySCF": {"eV": {"r²SCAN": 1.19}}, "in_r²SCAN": {"bader_charge_without_and_with_the_hole_e": [0.47, -0.65]}}, {"line": "C 1s", "atom": "C3", "which_is": "C bonded to H and 2 C", "atoms_like_it_with_itself": 2, "bond_lengths_ang": {"H": [1.08], "C": [1.39, 1.39]}, "binding_energy_eV": {"r²SCAN": 290.12, "HSE06": 290.17, "RPBE": 290.02, "PBEsol": 290.21}, "shifts": [{"from": "free CH4's C bonded to 4 H", "eV": {"r²SCAN": -0.72, "HSE06": -0.67, "RPBE": -0.82, "PBEsol": -0.63}, "initial-state_part_in_r²SCAN_eV": 0.62, "final-state_part_in_r²SCAN_eV": -1.34}], "that_shift_in_PySCF": {"eV": {"r²SCAN": -0.74}}, "in_r²SCAN": {"bader_charge_without_and_with_the_hole_e": [-0.05, -1.25], "range_of_the_like_atoms'_initial-state_shifts_from_this_one_eV": [0.0, 0.16]}}, {"line": "C 1s", "atom": "C4", "which_is": "C bonded to H and 2 C", "atoms_like_it_with_itself": 2, "bond_lengths_ang": {"H": [1.08], "C": [1.39, 1.39]}, "binding_energy_eV": {"r²SCAN": 290.34, "HSE06": 290.4, "RPBE": 290.22, "PBEsol": 290.4}, "shifts": [{"from": "free CH4's C bonded to 4 H", "eV": {"r²SCAN": -0.51, "HSE06": -0.44, "RPBE": -0.62, "PBEsol": -0.44}, "initial-state_part_in_r²SCAN_eV": 0.79, "final-state_part_in_r²SCAN_eV": -1.3}], "that_shift_in_PySCF": {"eV": {"r²SCAN": -0.52}}, "in_r²SCAN": {"bader_charge_without_and_with_the_hole_e": [-0.14, -1.2], "range_of_the_like_atoms'_initial-state_shifts_from_this_one_eV": [0.0, 0.05]}}, {"line": "C 1s", "atom": "C5", "which_is": "C bonded to H and 2 C", "atoms_like_it_with_itself": 1, "bond_lengths_ang": {"H": [1.08], "C": [1.39, 1.39]}, "binding_energy_eV": {"r²SCAN": 290.04, "HSE06": 290.1, "RPBE": 289.94, "PBEsol": 290.12}, "shifts": [{"from": "free CH4's C bonded to 4 H", "eV": {"r²SCAN": -0.8, "HSE06": -0.74, "RPBE": -0.9, "PBEsol": -0.72}, "initial-state_part_in_r²SCAN_eV": 0.56, "final-state_part_in_r²SCAN_eV": -1.36}], "that_shift_in_PySCF": {"eV": {"r²SCAN": -0.82}}, "in_r²SCAN": {"bader_charge_without_and_with_the_hole_e": [0.07, -1.26]}}], "agreement_of_the_functionals": {"shifts_whose_sign_they_agree_on": 5, "shifts_whose_sign_they_disagree_on": 0, "their_mean_span": "0.18 eV, or 24% of the shifts' mean size"}, "structure": {"about": "In Å. The atoms with lines are numbered.", "atoms": ["O1 0.00 0.00 0.00", "C2 -1.29 0.43 0.04", "C3 -2.25 -0.46 0.50", "C4 -3.58 -0.07 0.55", "C5 -3.97 1.20 0.15", "C -3.00 2.09 -0.31", "C -1.67 1.71 -0.37", "H 0.56 0.71 -0.34", "H -1.94 -1.45 0.81", "H -4.33 -0.77 0.92", "H -5.00 1.50 0.19", "H -3.28 3.08 -0.63", "H -0.91 2.40 -0.73"]}, "run_times": ["a molecule's ground state and core hole in PySCF, in r²SCAN, 5 runs (13 atoms): 127 to 187 s each on 16 vCPUs (AMD EPYC, Intel Xeon)."]}